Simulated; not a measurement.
{"formula": "La5MgTe8", "space_group": "I-4", "property": "relaxed structure and formation energy", "method": {"name": "r²SCAN+rVV10", "program": "dft"}, "notes": ["A learned potential took the relaxation's first steps, and DFT finished it. No distortion of lower symmetry was looked for, except any that an order of spins or orbitals brings, so the crystal may be unstable against one.", "The values with spin–orbit coupling rest on a further run, with no atom moved. All the others leave it out.", "The hull is built from a list of measured and predicted phases of these elements, in the same method. Most of those were relaxed by a learned potential and then loosely by DFT, which in a few left the potential's cell as it was.", "The states at the Fermi level are averaged over about 0.1 eV.", "A label such as La1 counts that element's sites, in the structure's order.", "The formation energy is relative to double hcp La, hcp Mg and trigonal Te.", "Our list of phases has no other structure of this formula, so none was compared."], "structure": {"cell": {"a": 9.532, "c": 9.822}, "sites": [["La", "2a", 0, 0, 0], ["La", "8g", 0.1258, 0.2522, 0.6159], ["Mg", "2c", 0, 0.5, 0.25], ["Te", "8g", 0.0635, 0.1924, 0.2918], ["Te", "8g", 0.0803, 0.3212, 0.937]], "relaxed_in": "r²SCAN+rVV10", "before_relaxation": {"source": "a calculated one from the Alexandria database", "space_group": "I-4", "cell": {"a": 9.576, "c": 9.825}, "sites": [["La", "2a", 0, 0, 0], ["La", "8g", 0.1264, 0.252, 0.6167], ["Mg", "2c", 0, 0.5, 0.25], ["Te", "8g", 0.0652, 0.1888, 0.2918], ["Te", "8g", 0.0807, 0.322, 0.939]]}}, "values": {"formation_energy_eV_per_atom": -1.709, "energy_above_hull_meV_per_atom": 47, "cohesive_energy_eV_per_atom": 4.78, "band_gap_eV": 0.0, "states_at_fermi_level_per_eV_per_atom": 0.49, "unenhanced_sommerfeld_coefficient_mJ_per_K2_per_mol_of_atoms": 1.15, "density_g_per_cm3": 6.47, "volume_Å3_per_atom": 31.87, "magnetic_order": "none", "formation_energy_with_spin_orbit_eV_per_atom": -1.703, "band_gap_with_spin_orbit_eV": 0.0, "states_at_fermi_level_with_spin_orbit_per_eV_per_atom": 0.49, "dimensions_of_bonding": 3, "is_polar": false, "nearest_neighbours_Å": {"Mg–Te": 3.02, "La–Te": 3.21}, "neighbours": {"La1": "8 Te (4 at 3.22 and 4 at 3.46 Å)", "La2": "8 Te at 3.21 to 3.64 Å", "Mg": "8 Te (4 at 3.02 and 4 at 3.60 Å)", "Te1": "1 Mg at 3.02 Å and 5 La at 3.21 to 3.64 Å", "Te2": "5 La at 3.21 to 3.38 Å and 1 Mg at 3.60 Å"}, "lowest_mixture_of_other_formulas": [{"formula": "La2Te3", "space_group": "Pnma", "share_of_atoms": 0.714, "formation_energy_eV_per_atom": -1.885, "structure_is_by_analogy": true}, {"formula": "LaTe", "space_group": "Fm-3m", "share_of_atoms": 0.143, "formation_energy_eV_per_atom": -1.842, "structure_is_from": "the Materials Project"}, {"formula": "MgTe", "space_group": "P6_3mc", "share_of_atoms": 0.143, "formation_energy_eV_per_atom": -1.029, "structure_is_from": "the Materials Project"}], "energy_above_that_mixture_meV_per_atom": 47}, "notes_on_the_results": {"notes": ["Through its 8 Te, La1 shares faces with 8 La, edges with 4 Mg, and corners with 8 La. Through its 8 Te, La2 shares faces with 6 La and 2 Mg, edges with 4 La, and corners with 6 La and 2 Mg. Through its 8 Te, Mg shares faces with 8 La, edges with 4 La, and corners with 8 La.", "No lower state came from starting with parallel spins.", "Its Fermi level lies about 0.4 eV above a gap of about 1.3 eV, with 1 electron between them for every 14 atoms."], "on_the_method": {"known_error": "On compounds with a large volume per atom in our tests, it missed measured formation enthalpies by 0.06 eV per atom and volumes by 1.7% on average. Its competing phases and elements may have used any of our builds. Put on one zero, their energies agreed within 0.13 meV per atom in nine of ten, but about one magnetic run in fifty ended in another state."}}, "run_times": {"relaxation_and_ground_state": ["The learned potential PET-MAD, first guess at the structure, which DFT may not use (14 atoms): 15 s on 4 vCPUs (AMD EPYC).", "r²SCAN+rVV10 single point, 2 runs (14 atoms): 38 s (72 k-points, light settings) and 60 s (3×3×3 k-mesh, spin-polarised) on 4 vCPUs (Intel Xeon).", "r²SCAN+rVV10 single point, 3 runs (14 atoms): from 10 s (72 k-points, spin-polarised, light settings) to 18 s (192 k-points) on 16 vCPUs (AMD EPYC), summing to 41 s.", "r²SCAN+rVV10 relaxation (14 atoms, 96 k-points, 5 steps): 19 s on 16 vCPUs (AMD EPYC).", "r²SCAN+rVV10 single point with band energies (14 atoms, 96 k-points, bands at 89 k-points): 29 s on 16 vCPUs (AMD EPYC).", "r²SCAN+rVV10 single point with density of states (14 atoms, 45 k-points, 360-point k-mesh for the density of states): 15 s on 16 vCPUs (AMD EPYC).", "r²SCAN+rVV10+SOC single point with density of states (14 atoms, 45 k-points, 360-point k-mesh for the density of states): 64 s on 16 vCPUs (AMD EPYC).", "Together these used 52 vCPU-minutes."]}}